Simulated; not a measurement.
{"formula": "SrSnV2O8", "space_group": "P-3m1", "property": "Mössbauer parameters", "of": {"nucleus": "119Sn"}, "method": {"name": "r²SCAN", "program": "dft", "known_error": "In our tests its isomer shifts missed 27 measured ones by 0.12 mm/s on average, and its splittings were typically a quarter off, and too large for tin(II)."}, "notes": ["The parameters are for atoms at rest. Velocities are for the γ ray of 23.87 keV. The splitting has the sign of eQVzz, for the excited level's tabulated quadrupole moment Q of −132 mb (Stone, IAEA, INDC(NDS)-0833, 2021).", "The isomer shift is against CaSnO₃ or SnO₂, from the density at the nucleus by a straight line that is fitted to the measured shifts of 27 sites. How well it ranks similar crystals hasn't been tested.", "Spin–orbit coupling is left out, which can move the gradients at and beside Sn. In our tests it moved some heavy elements' by next to nothing, and Bi's in Bi₂Se₃ by over half.", "The remaining notes are on the crystal's structure and ground state.", "In our tests on thirteen oxides of pentavalent V, the gap in r²SCAN was from 13% narrower than the measured one to 30% wider, and more often wider."], "caution": "The crystal's structure or ground state is in some doubt; see the notes after the results.", "structure": {"cell": {"a": 5.564, "c": 6.874}, "sites": [["Sr", "1a", 0, 0, 0], ["Sn", "1b", 0, 0, 0.5], ["V", "2d", "1/3", "2/3", 0.2363], ["O", "2d", "1/3", "2/3", 0.999], ["O", "6i", 0.1617, 0.8383, 0.3102]], "relaxed_in": "r²SCAN", "starting_structure": "a calculated one from the Alexandria database"}, "values": {"sites": {"Sn": {"isomer_shift_mm_per_s": -0.12, "quadrupole_splitting_mm_per_s": 0.44, "Vzz_1e21_V_per_m2": -5.31, "asymmetry": 0, "Vzz_axis": "along c"}}}, "ground_state": {"method": "r²SCAN", "program": "dft", "energy_above_hull_meV_per_atom": 33, "magnetic_order": "none"}, "notes_on_the_results": {"notes": ["By Löwdin's projections, Sn's valence shell holds 0.75 s and 1.42 p electrons, of which the p orbital along the axis of Vzz holds 0.50 electrons, and the two across it 0.46 each on average. These counts move charge from anions to cations, so they compare only between sites with like neighbours, and to about 0.03 electron. In our tests an imbalance of under 0.2 electron followed the gradient poorly. In a few test crystals an s electron was worth about +3.6 mm/s of shift, and a p electron −0.4.", "The remaining notes are on the crystal's structure and ground state.", "The crystal lies 33 meV per atom above another structure of this formula, one built by analogy with a form of SrSnP₂O₈, in space group C2/c."]}, "run_times": {"this_property": ["r²SCAN single point with electric field gradients (12 atoms, 288 k-points): 15 s on 4 vCPUs (AMD EPYC).", "r²SCAN single point (12 atoms, 288 k-points): 14 s on 4 vCPUs (AMD EPYC).", "Together these used 1.9 vCPU-minutes."]}}